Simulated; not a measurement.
{"formula": "C12H12N2O3S", "space_group": "P-1", "property": "band gap", "method": {"name": "HSE06, without phonons or spin–orbit coupling, but for the values that name the coupling", "program": "dft", "known_error": ""}, "notes": ["HSE06's band edges were sought on its k-mesh, at points where the ground state's bands lie at or near their edges, and where its own levels pointed to a narrower gap. So a place that symmetry doesn't fix is usually taken from those bands, and is only rough.", "Coordinates of k are in the reciprocal axes of the conventional cell."], "structure": {"cell": {"a": 7.896, "b": 8.135, "c": 10.359, "alpha": 107.66, "beta": 97.01, "gamma": 111.16}, "sites": [["C", "2i", 0.0217, 0.25, 0.3525], ["C", "2i", 0.0632, 0.9199, 0.7803], ["C", "2i", 0.1105, 0.7962, 0.4448], ["C", "2i", 0.1183, 0.7439, 0.5611], ["C", "2i", 0.1537, 0.1853, 0.9488], ["C", "2i", 0.2433, 0.0889, 0.9917], ["C", "2i", 0.2444, 0.7992, 0.3694], ["C", "2i", 0.2664, 0.5397, 0.9419], ["C", "2i", 0.26, 0.6902, 0.5994], ["C", "2i", 0.3746, 0.1284, 0.1221], ["C", "2i", 0.3862, 0.7492, 0.4119], ["C", "2i", 0.395, 0.6929, 0.5256], ["H", "2i", -0.0018, 0.8328, 0.4106], ["H", "2i", 0.0704, 0.3773, 0.3266], ["H", "2i", 0.1426, 0.2447, 0.4113], ["H", "2i", 0.1748, 0.4716, 0.8357], ["H", "2i", 0.2363, 0.8376, 0.2784], ["H", "2i", 0.272, 0.681, 0.9909], ["H", "2i", 0.2641, 0.6454, 0.6877], ["H", "2i", 0.3076, 0.0367, 0.1763], ["H", "2i", 0.407, 0.5481, 0.9405], ["H", "2i", 0.4178, 0.276, 0.1908], ["H", "2i", 0.4994, 0.1073, 0.1029], ["H", "2i", 0.5057, 0.6523, 0.5548], ["O", "2i", 0.1849, 0.917, 0.8837], ["O", "2i", 0.364, 0.3174, 0.64], ["O", "2i", 0.4615, 0.167, 0.7499], ["N", "2i", 0.0388, 0.0746, 0.8131], ["N", "2i", 0.4702, 0.2447, 0.665], ["S", "2i", 0.1663, 0.4067, 0.0466]], "relaxed_in": "r²SCAN+rVV10", "starting_structure": "a measured one from the Crystallography Open Database"}, "values": {"band_gap_eV": 2.45, "gap_type": "indirect, but nearly direct", "valence_top_at": "zone-boundary point k = (0.5, 0, 0)", "conduction_bottom_at": "near k = (0.27, 0.33, 0)", "least_direct_gap_eV": 2.46, "least_direct_gap_at": "zone-boundary point k = (0.5, 0, 0)", "band_gap_with_spin_orbit_eV": 2.45}, "ground_state": {"method": "r²SCAN+rVV10", "program": "dft", "energy_above_hull_meV_per_atom": 322, "band_gap_eV": 1.56, "magnetic_order": "none"}, "notes_on_the_results": {"notes": ["At their nearest, the two edges' k-points lie 0.28 Å⁻¹ apart.", "Spin–orbit coupling doesn't change the gap in r²SCAN on this structure, and so is taken not to change HSE06's.", "The remaining notes are on the crystal's structure and ground state.", "Its volume ends 8% smaller than in the measured structure from which it began. The calculation leaves out thermal and zero-point expansion."]}, "run_times": {"this_property": ["HSE06 single point with band energies (60 atoms, 18 k-points, bands at 7 k-points): 38 s on 32 vCPUs (Intel Xeon).", "r²SCAN single point, 2 runs (60 atoms): 11 s (18 k-points) and 21 s (75 k-points) on 16 vCPUs (Intel Xeon).", "r²SCAN single point with band energies, 3 runs (60 atoms, 18 k-points): from 12 s (bands at 15 k-points) to 35 s (bands at 95 k-points) on 16 vCPUs (Intel Xeon), summing to 72 s.", "r²SCAN+SOC single point with band energies (60 atoms, 18 k-points, with a search for the band edges over many further k-points): 30 s on 16 vCPUs (Intel Xeon).", "Together these used 56 vCPU-minutes.", "Of these, the runs added for a study of the band edges with spin–orbit coupling (methods run: r²SCAN, r²SCAN+SOC) used 36 vCPU-minutes.", "A calculation may also rest on runs that weren't added for it."]}}